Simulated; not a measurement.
{"formula": "C12H22Cl2CoN2O12", "space_group": "P-1", "property": "refractive index and optical absorption", "method": {"name": "r²SCAN+U+rVV10 by independent particles, moved to HSE06's gap, without excitons, local fields, phonons or spin–orbit coupling", "program": "dft", "known_error": "We have no test on magnets, and in our tests on 54 other crystals with direct gaps over 1.2 eV, it missed the refractive index measured below the gap by 3% on average."}, "notes": ["In a magnet one shift for all transitions is crude, and those within an ion's own shell, which colour many such crystals, are missing.", "The onsets share the error of HSE06's gap. In our tests on 44 magnetic insulators of 3d metals, HSE06 missed the measured gap, mostly an edge of absorption, by 0.7 eV on average, and was usually too wide.", "Coordinates of k are in the reciprocal axes of the conventional cell.", "The remaining notes are on the crystal's structure and ground state.", "In our tests on oxides, the gap in r²SCAN with a U missed measured ones by 0.5 eV on average, and was about as often too wide as too narrow.", "r²SCAN+U+rVV10 can choose the wrong magnetic order, or give one to a crystal that really has none."], "caution": "The crystal's structure or ground state is in some doubt; see the notes after the results.", "structure": {"cell": {"a": 6.918, "b": 7.158, "c": 11.362, "alpha": 87.33, "beta": 77.13, "gamma": 64.48}, "sites": [["N", "2i", 0.1913, 0.7183, 0.5513], ["H", "2i", 0.0527, 0.2764, 0.5266], ["H", "2i", 0.0661, 0.4376, 0.7463], ["H", "2i", 0.0796, 0.6385, 0.6901], ["H", "2i", 0.1339, 0.6388, 0.877], ["H", "2i", 0.2458, 0.5657, 0.9881], ["H", "2i", 0.2239, 0.3285, 0.13], ["H", "2i", 0.2419, 0.0988, 0.8452], ["H", "2i", 0.2989, 0.1473, 0.967], ["H", "2i", 0.414, 0.9109, 0.2521], ["H", "2i", 0.3915, 0.162, 0.5784], ["H", "2i", 0.4776, 0.2175, 0.0709], ["Co", "1a", 0, 0, 0], ["C", "2i", 0.0445, 0.866, 0.2507], ["C", "2i", 0.0924, 0.7523, 0.4588], ["C", "2i", 0.1656, 0.8232, 0.3498], ["C", "2i", 0.3537, 0.8556, 0.3363], ["C", "2i", 0.3696, 0.7507, 0.5361], ["C", "2i", 0.4603, 0.8173, 0.4305], ["O", "2i", 0.0261, 0.5836, 0.7656], ["O", "2i", 0.1081, 0.9489, 0.16], ["O", "2i", 0.1151, 0.1825, 0.7341], ["O", "2i", 0.1774, 0.6863, 0.9423], ["O", "2i", 0.2859, 0.0401, 0.9215], ["O", "2i", 0.3352, 0.3132, 0.0554], ["Cl", "2i", 0.4931, 0.7054, 0.658]], "relaxed_in": "r²SCAN+U+rVV10 (U = 2.3 eV on Co)", "starting_structure": "a measured one from the Crystallography Open Database"}, "values": {"refractive_index_at_long_wavelengths": 1.67, "electronic_permittivity": 2.8, "refractive_index_at_589_nm": 1.71, "refractive_index_at_589_nm_by_polarisation": {"at 41° from b": 1.49, "at 34° from a": 1.74, "at 24° from c": 1.87}, "birefringence_at_long_wavelengths": 0.334, "birefringence_at_589_nm": 0.381, "abbe_number": 25, "onset_of_direct_absorption_at_1_per_μm_eV": 3.9, "onset_above_band_gap_eV": 0.02, "onset_of_direct_absorption_at_10_per_μm_eV": 4.76, "direct_absorption_at_589_nm_per_μm": 0, "efficiency_of_an_ideal_solar_cell_0.5_μm_thick_by_direct_absorption_percent": 0.1}, "ground_state": {"method": "r²SCAN+U+rVV10", "program": "dft", "energy_above_hull_meV_per_atom": 154, "magnetic_order": "ferromagnetic", "kind_of_order_is_decided_in_this_method": false}, "notes_on_the_results": {"notes": ["Every transition is moved up by 0.85 eV, which makes the least direct gap 3.90 eV, as in HSE06. The band gap in HSE06 is 3.87 eV, and without a phonon or the flip of a spin nothing is absorbed between the two.", "The transition across r²SCAN+U+rVV10's least direct gap, at the zone-boundary point k = (0, 0.5, −0.5), is weak: its Kane energy 2|p|²/m is 0.06 eV, as a mean over polarisations. The first transition at that point whose mean Kane energy is 1 eV or more lies 0.93 eV higher.", "Some polarisation reaches 1 per μm at 3.90 eV, and at 5.05 eV all of them do, a spread of 1.16 eV. The first polarisation lies at 20° from c and the last at 45° from b, 89° apart. In between, the strongest absorption falls back to 0.76 per μm, at 4.42 eV.", "Up to 11 eV, the mean ε₂, smoothed by 0.1 eV, has peaks of 2.5 at 4.9 eV, 3.2 at 5.4 eV, 1.9 at 6.5 eV and 1.4 at 8.3 eV.", "The remaining notes are on the crystal's structure and ground state.", "Its volume ends 7% smaller than in the measured structure from which it began. The calculation leaves out thermal and zero-point expansion.", "The magnetic order is undecided, since the lowest states are too close to rank with confidence."]}, "run_times": {"this_property": ["HSE06 single point with band energies (51 atoms, 12 k-points, bands at 9 k-points, spin-polarised): 3.2 min on 16 vCPUs (Intel Xeon).", "r²SCAN+U+rVV10 single point with independent-particle optics (51 atoms, 96 k-points, 220 bands, k·p interpolation between the k-points, spin-polarised): 4.4 min on 16 vCPUs (Intel Xeon).", "r²SCAN+U+rVV10 single point with independent-particle optics (51 atoms, 96 k-points, 1 k-point for the optics, 76 empty bands, spin-polarised): 2.9 min on 16 vCPUs (AMD EPYC).", "Together these used 2.8 vCPU-hours."]}}